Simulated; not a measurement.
{"material": "amorphous SiO₂/largely crystalline HfO₂ with an oxide layer of 75% Pb and 25% Sr", "family": "dipole layers between amorphous silica and largely crystalline hafnia", "design": {"dopant": "Pb", "codopant": "Sr", "share": 25}, "added_cations_1e14_per_cm2": {"Pb": 5.44, "Sr": 1.81}, "method": "Learned potentials made this structure. NEP89 quenched the two films, and PET-MAD relaxed them, and then, with every mass set to 25 u, melted the middle of the stack at 5000 K, held it at 3200 K for 4.5 ps, cooled it to 1400 K in 9 ps and then to 100 K, and relaxed it. r²SCAN at 500 eV (PAW, Γ point, dipole correction) then relaxed it for up to 12 steps, towards 0.12 eV/Å. Atoms tagged 0 stayed where the potentials put them, and those tagged 2 moved as one body. The undoped stacks' and crystalline oxides' values were calculated beforehand in the DFT code, with the same PAW files. A threshold shift is the vacuum step of a blank, which is the same stack with a layer of HfO₂, less this stack's.", "check_against_measurements": "This method missed its check: for six elements, differences between mean shifts were 0.32 V off, where 0.25 was allowed and predicting no change gives 0.44. That supports a large change's direction, and not its size. The other quantities are unchecked. No measured shift was compared for Pb. Measured with Sr alone, in other stacks: the most negative of five caps of unknown dose (Kirsch et al., Applied Physics Letters, 2008), whose shifts were 0.25 to 0.6 V in size (Sivasubramani et al., VLSI Symposium 2007).", "limits": "There is no silicon channel, gate metal or fixed charge, and the layer was put at the interface by hand. The potentials have no explicit long-range electrostatics. PET-MAD's energies favour large dipoles more than r²SCAN's do, so it probably exaggerates differences between layers. The slab's free faces can set its gap. The melt's height is fixed by an assumed volume for each oxide, which the added thickness mostly repeats.", "note": "This is one small glass. Its step scatters from glass to glass by 0.6 to 1.2 V, depending on the layer, so only the mean of many is a prediction. A state's shares are as the DFT code divides it among the atoms, and another division would give other shares.", "zero_of_the_shifts": "The blank only adds HfO₂ to HfO₂, which should shift nothing, yet its vacuum step lies 0.26 ± 0.05 V from that of the stack with no layer, for an unknown cause. So the zero of these shifts is unsure by about that much, and those from the blank were mostly more negative than the measured ones.", "threshold_shift_of_all_cells_V": {"mean": -1.01, "standard_error": 0.082, "cells": 128, "mean_from_the_stack_with_no_layer": -0.745}, "r2SCAN": {"vacuum_step_hafnia_less_silica_eV": 0.485, "slab_gap_eV": 3.139, "highest_filled_state_shares": {"O": 0.68, "Si": 0.01, "Hf": 0.02, "Sr": 0.0, "Pb": 0.29}, "lowest_empty_state_shares": {"O": 0.42, "Si": 0.03, "Hf": 0.03, "Sr": 0.01, "Pb": 0.52}, "threshold_shift_V": -1.22, "largest_force_left_eV_per_angstrom": 0.364, "dopants": {"Pb": {"effective_coordination_number": 3.11, "oxygen_bond_angstrom": 2.271, "share_of_its_oxygens_on_Si": 0.2, "share_of_its_oxygens_on_Hf": 0.8}, "Sr": {"effective_coordination_number": 4.15, "oxygen_bond_angstrom": 2.469, "share_of_its_oxygens_on_Si": 0.43, "share_of_its_oxygens_on_Hf": 0.57}}, "Si_O_Si_bridges": 45, "oxygens_on_one_Si": 5, "O_O_bonds": 0}, "structure_from_the_learned_potentials": {"cell_angstrom": [10.5, 10.5, 30.0], "elements": "O O Si O O O O O O O Si O O O Si Si O O Si Si O O Si Si O O Si O Si Si O Si Si Si Si Si O Si Si O Si O Si O O O O O Si O O O O O O Si O O O O O O O Si O O Si O O O O O O Hf Hf Hf O O O Hf O O O O O Hf O O O Hf Hf Hf O O O Hf O O O O O Hf O O O O O O O Hf O O O O Hf O Hf O O Hf Hf O O O Hf O O O O O Hf O Hf Hf Hf Hf O Hf O O O Hf O Hf O O O Sr Pb Pb O Pb Pb Pb Sr O Pb O O O", "tags": "1010001011010010111101101000001110001111111110101111000010000010000101112211222121112211111212222121121221212212111112122111222222211112111222211111111111111111", "positions_angstrom": [[8.534, 8.884, 10.284], [10.096, 2.97, 6.355], [1.253, 9.693, 11.492], [10.276, 7.886, 8.478], [8.275, 9.634, 7.835], [0.673, 5.413, 7.596], [8.198, 4.689, 10.756], [6.567, 9.819, 5.69], [1.186, 6.36, 10.052], [1.56, 0.636, 12.13], [7.968, 6.648, 6.704], [6.268, 6.222, 13.475], [10.433, 0.871, 7.899], [6.603, 4.826, 8.696], [6.494, 7.289, 12.291], [10.237, 1.318, 6.345], [3.48, 1.097, 14.0], [8.241, 2.616, 13.37], [7.894, 1.673, 12.154], [2.305, 5.56, 10.871], [8.426, 7.992, 5.848], [3.639, 2.291, 11.523], [5.224, 2.916, 12.057], [3.906, 7.888, 8.254], [3.632, 6.453, 11.216], [9.047, 0.356, 5.72], [1.273, 0.52, 8.73], [5.052, 3.951, 6.874], [8.095, 9.594, 6.222], [8.754, 8.41, 8.786], [5.587, 4.074, 10.981], [3.89, 8.078, 11.232], [3.126, 2.709, 9.93], [2.573, 0.771, 6.19], [4.541, 2.48, 7.325], [5.128, 10.182, 6.355], [2.541, 8.755, 11.808], [0.67, 4.147, 12.864], [8.797, 9.172, 11.846], [7.895, 8.053, 12.612], [6.701, 5.054, 10.29], [5.177, 8.295, 12.195], [2.539, 1.652, 12.903], [2.744, 4.261, 10.025], [1.827, 5.237, 12.373], [2.347, 10.496, 7.626], [6.241, 1.691, 11.928], [4.578, 6.407, 8.105], [9.275, 3.537, 10.363], [0.005, 3.784, 11.404], [6.484, 6.567, 10.824], [8.603, 2.107, 10.72], [7.896, 7.128, 8.273], [5.435, 1.147, 7.037], [3.135, 2.264, 6.529], [9.962, 4.317, 7.317], [8.296, 0.108, 12.335], [4.354, 2.448, 8.931], [2.32, 7.533, 8.015], [6.473, 6.124, 6.347], [8.878, 5.3, 6.594], [1.109, 0.936, 5.51], [4.128, 8.546, 9.717], [0.96, 6.769, 8.49], [9.624, 3.639, 8.764], [4.681, 8.892, 7.24], [5.628, 5.337, 7.497], [1.851, 1.842, 9.507], [3.78, 10.468, 5.431], [10.407, 9.036, 12.12], [1.626, 2.903, 13.323], [1.048, 9.919, 9.894], [5.731, 5.609, 22.559], [6.986, 2.107, 24.14], [8.603, 3.832, 19.088], [5.965, 2.095, 20.394], [8.454, 5.612, 22.745], [5.732, 2.108, 22.558], [5.694, 0.359, 24.515], [3.321, 7.355, 19.22], [5.692, 7.364, 24.514], [3.397, 4.02, 17.01], [7.116, 0.379, 20.611], [7.139, 7.32, 20.67], [0.439, 3.86, 24.506], [9.57, 7.36, 23.033], [9.328, 7.28, 17.06], [9.836, 7.351, 20.791], [8.776, 3.845, 16.893], [3.314, 0.391, 19.178], [8.631, 0.343, 19.181], [6.988, 9.106, 24.14], [7.496, 9.047, 18.881], [3.206, 2.11, 22.754], [5.734, 9.105, 22.556], [9.569, 3.86, 23.032], [0.44, 0.359, 24.507], [8.869, 0.268, 17.073], [8.456, 9.109, 22.746], [4.575, 3.832, 20.887], [2.23, 9.07, 18.92], [4.318, 7.362, 23.044], [10.04, 9.194, 18.886], [8.136, 7.358, 24.563], [2.881, 3.86, 24.566], [4.589, 7.349, 20.865], [5.693, 3.862, 24.515], [4.689, 5.538, 18.981], [8.133, 3.86, 24.558], [1.731, 9.109, 24.14], [9.815, 3.863, 20.901], [0.439, 7.36, 24.507], [1.854, 3.859, 20.663], [3.548, 0.226, 17.091], [6.083, 5.595, 20.466], [9.946, 5.458, 18.93], [0.724, 2.109, 20.441], [0.482, 5.604, 22.55], [3.817, 7.279, 17.086], [1.732, 5.608, 24.139], [6.988, 5.61, 24.14], [7.397, 5.635, 18.794], [4.58, 0.375, 20.861], [7.126, 3.811, 20.562], [9.569, 0.361, 23.034], [3.204, 9.112, 22.754], [2.88, 0.36, 24.569], [3.204, 5.611, 22.753], [0.479, 2.108, 22.552], [8.135, 0.358, 24.561], [4.32, 0.361, 23.045], [9.832, 0.322, 20.897], [8.643, 7.305, 19.034], [0.802, 9.099, 20.46], [6.096, 9.074, 20.444], [4.32, 3.862, 23.043], [1.851, 0.361, 20.667], [3.285, 3.804, 19.179], [2.127, 2.103, 18.872], [0.481, 9.105, 22.552], [8.452, 2.109, 22.746], [1.733, 2.109, 24.138], [2.878, 7.36, 24.567], [0.748, 5.593, 20.46], [10.388, 4.762, 14.086], [1.874, 7.332, 20.717], [4.939, 3.592, 13.472], [0.404, 5.238, 16.771], [7.726, 1.928, 16.366], [5.11, 5.491, 16.884], [2.118, 5.64, 18.836], [4.108, 5.591, 13.8], [5.029, 9.114, 16.696], [10.391, 9.172, 16.65], [8.062, 4.684, 14.486], [9.852, 2.12, 18.998], [4.262, 2.041, 16.05], [7.348, 2.058, 18.691], [4.634, 2.145, 18.888], [4.766, 9.101, 18.918]]}, "structure_after_r2SCAN": {"cell_angstrom": [10.5, 10.5, 30.0], "elements": "O O Si O O O O O O O Si O O O Si Si O O Si Si O O Si Si O O Si O Si Si O Si Si Si Si Si O Si Si O Si O Si O O O O O Si O O O O O O Si O O O O O O O Si O O Si O O O O O O Hf Hf Hf O O O Hf O O O O O Hf O O O Hf Hf Hf O O O Hf O O O O O Hf O O O O O O O Hf O O O O Hf O Hf O O Hf Hf O O O Hf O O O O O Hf O Hf Hf Hf Hf O Hf O O O Hf O Hf O O O Sr Pb Pb O Pb Pb Pb Sr O Pb O O O", "tags": "1010001011010010111101101000001110001111111110101111000010000010000101112211222121112211111212222121121221212212111112122111222222211112111222211111111111111111", "positions_angstrom": [[8.488, 8.868, 10.27], [10.096, 2.97, 6.355], [1.211, 9.652, 11.441], [10.276, 7.886, 8.478], [8.275, 9.634, 7.835], [0.673, 5.413, 7.596], [8.213, 4.629, 10.75], [6.567, 9.819, 5.69], [1.136, 6.326, 10.04], [1.471, 0.632, 12.006], [7.968, 6.648, 6.704], [6.233, 6.175, 13.548], [10.433, 0.871, 7.899], [6.603, 4.826, 8.696], [6.457, 7.207, 12.345], [10.237, 1.318, 6.345], [3.503, 0.724, 13.708], [8.274, 2.557, 13.264], [7.821, 1.625, 12.085], [2.31, 5.533, 10.8], [8.426, 7.992, 5.848], [3.601, 2.287, 11.484], [5.176, 2.929, 12.114], [3.906, 7.888, 8.254], [3.601, 6.457, 11.07], [9.047, 0.356, 5.72], [1.273, 0.52, 8.73], [5.052, 3.951, 6.874], [8.095, 9.594, 6.222], [8.754, 8.41, 8.786], [5.589, 4.034, 10.994], [3.873, 8.056, 11.208], [3.116, 2.712, 9.91], [2.573, 0.771, 6.19], [4.541, 2.48, 7.325], [5.128, 10.182, 6.355], [2.506, 8.731, 11.761], [0.738, 3.976, 12.747], [8.744, 9.125, 11.837], [7.864, 8.002, 12.609], [6.706, 5.007, 10.31], [5.147, 8.231, 12.195], [2.555, 1.523, 12.797], [2.746, 4.265, 9.901], [1.851, 5.084, 12.261], [2.347, 10.496, 7.626], [6.165, 1.675, 11.952], [4.578, 6.407, 8.105], [9.244, 3.443, 10.344], [0.036, 3.575, 11.322], [6.496, 6.508, 10.864], [8.499, 2.036, 10.624], [7.896, 7.128, 8.273], [5.435, 1.147, 7.037], [3.135, 2.264, 6.529], [9.962, 4.317, 7.317], [8.214, 0.056, 12.3], [4.354, 2.448, 8.931], [2.32, 7.533, 8.015], [6.473, 6.124, 6.347], [8.878, 5.3, 6.594], [1.109, 0.936, 5.51], [4.143, 8.577, 9.701], [0.96, 6.769, 8.49], [9.624, 3.639, 8.764], [4.681, 8.892, 7.24], [5.628, 5.337, 7.497], [1.847, 1.842, 9.477], [3.78, 10.468, 5.431], [10.361, 9.009, 12.075], [1.692, 2.769, 13.337], [1.025, 9.879, 9.839], [5.986, 4.004, 21.895], [7.241, 0.502, 23.476], [8.875, 2.267, 18.455], [6.245, 0.515, 19.737], [8.709, 4.006, 22.082], [5.986, 0.502, 21.894], [5.949, -1.247, 23.851], [3.574, 5.752, 18.558], [5.947, 5.758, 23.851], [3.695, 2.345, 16.451], [7.38, -1.199, 19.928], [7.392, 5.753, 20.009], [0.694, 2.254, 23.843], [9.825, 5.754, 22.37], [9.254, 5.776, 16.394], [10.103, 5.769, 20.167], [9.17, 2.394, 16.353], [3.565, -1.226, 18.499], [8.869, -1.212, 18.474], [7.243, 7.5, 23.476], [7.638, 7.488, 18.17], [3.461, 0.505, 22.091], [5.989, 7.499, 21.893], [9.823, 2.254, 22.368], [0.695, -1.247, 23.844], [9.107, -1.319, 16.389], [8.711, 7.503, 22.083], [4.84, 2.234, 20.232], [2.442, 7.454, 18.185], [4.573, 5.757, 22.381], [10.22, 7.543, 18.231], [8.39, 5.752, 23.9], [3.135, 2.254, 23.903], [4.836, 5.752, 20.208], [5.947, 2.256, 23.852], [4.896, 3.971, 18.357], [8.388, 2.254, 23.895], [1.986, 7.503, 23.476], [10.077, 2.282, 20.215], [0.693, 5.754, 23.844], [2.093, 2.27, 19.999], [4.021, -1.345, 16.436], [6.314, 4.008, 19.823], [10.183, 3.978, 18.281], [0.978, 0.491, 19.78], [0.737, 3.998, 21.887], [4.355, 5.632, 16.218], [1.987, 4.002, 23.475], [7.242, 4.004, 23.476], [7.606, 4.051, 18.14], [4.843, -1.256, 20.174], [7.377, 2.234, 19.912], [9.824, -1.245, 22.37], [3.458, 7.506, 22.091], [3.134, -1.245, 23.906], [3.459, 4.006, 22.089], [0.734, 0.502, 21.889], [8.39, -1.247, 23.898], [4.575, -1.245, 22.382], [10.089, -1.279, 20.2], [8.85, 5.738, 18.446], [1.038, 7.499, 19.785], [6.32, 7.508, 19.814], [4.575, 2.256, 22.379], [2.111, -1.266, 19.989], [3.539, 2.191, 18.579], [2.383, 0.487, 18.221], [0.736, 7.499, 21.889], [8.707, 0.503, 22.082], [1.988, 0.503, 23.475], [3.133, 5.754, 23.904], [0.995, 4.02, 19.806], [10.48, 4.566, 13.979], [2.158, 5.746, 20.037], [4.788, 3.565, 13.504], [0.834, 3.545, 16.192], [8.234, 0.58, 15.559], [5.489, 3.658, 16.291], [2.362, 4.056, 18.144], [4.011, 5.691, 14.012], [5.756, 7.656, 16.254], [10.531, 7.548, 15.982], [8.258, 4.493, 14.68], [10.113, 0.527, 18.325], [4.776, 0.537, 15.582], [7.61, 0.516, 17.984], [4.893, 0.549, 18.253], [4.968, 7.432, 18.287]]}, "run_times": ["melt and quench of 2 cells with the learned potential PET-MAD, 64 runs (160 atoms): 2,044 to 4,398 s each on 4 vCPUs (AMD EPYC, Intel Xeon).", "r²SCAN relaxation, 128 runs (160 atoms): 132 to 1,260 s each on 16 vCPUs (AMD EPYC, Intel Xeon).", "HSE06 single point, 4 runs (160 atoms): 402 to 963 s each on 16 vCPUs (AMD EPYC, Intel Xeon)."]}